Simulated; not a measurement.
{"formula": "NbNiRhIr", "space_group": "Pmmm", "property": "orbital make-up of the electronic states", "method": {"name": "r²SCAN, with Löwdin's projections of the states", "program": "our DFT code", "known_error": "In our tests on 61 crystals, our DFT code and VASP agreed within 0.05 eV on a centre and 1 point on a share nine times in ten, but another choice of orbitals often changes a share by 10 to 60% of itself, and typically moves a centre by 0.1 eV, or by 0.3 for an early metal's d and 0.7 for a metal's p."}, "notes": ["Our DFT code projects the states on free atoms' orbitals, made orthogonal by Löwdin's method, and our own script averages over energy, so counts and shares are approximate.", "A shell's centre is the mean energy of the middle 80% of its filled states, over all its element's atoms, and its marks are the means around their 10% and 90% points. Its count includes its share of the bonds, so a formally empty shell has one too.", "Energies are from the Fermi level, and states are counted down to −12 eV, or −17 for Nb 4d. A shell may have gaps between its marks, so its centre is a mean and needn't be a level. Weight in a distant band can pull a mark far out, and the centre too.", "Densities of states are of both spins, and are converged to about 5%, except beside narrow peaks and in dips. Those at the Fermi level are averaged over about 0.1 eV, so beside a steep edge they take in its tail.", "The rest of the states lies in shells that aren't named, such as most elements' outer s, or in no orbital, as between the atoms. Most metals' empty p shells aren't projected on, so their neighbours' counts and shares take in part of that weight.", "These states are calculated without spin–orbit coupling, which would split Ir 5d.", "The remaining notes are on the crystal's structure and ground state.", "r²SCAN can give a metal moments that are too large, or that the real one lacks, and can choose the wrong order."], "values": {"filled_shells": {"Nb 4d": {"electrons_per_atom": 4.1, "centre_eV": -3.67, "lower_mark_eV": -5.9, "upper_mark_eV": -1.2}, "Ni 3d": {"electrons_per_atom": 8.7, "centre_eV": -2.17, "lower_mark_eV": -4.2, "upper_mark_eV": -0.9}, "Rh 4d": {"electrons_per_atom": 8.2, "centre_eV": -3.25, "lower_mark_eV": -5.5, "upper_mark_eV": -1.0}, "Ir 5d": {"electrons_per_atom": 7.9, "centre_eV": -3.47, "lower_mark_eV": -5.5, "upper_mark_eV": -1.0}}, "states_at_the_fermi_level_per_eV_per_atom": 0.38, "mean_states_per_eV_per_atom_in_ranges_from_the_fermi_level": {"−1.5 to 0 eV": 1.01, "−0.3 to 0 eV": 0.5, "0 to 0.3 eV": 0.47, "0 to 1.5 eV": 0.77}, "shares_at_the_fermi_level_percent": {"Ni 3d": 31, "Rh 4d": 25, "Ir 5d": 24, "Nb 4d": 12, "the rest": 8}, "states_at_the_fermi_level_per_eV_per_atom_of_its_element": {"Nb 4d": 0.18, "Ni 3d": 0.48, "Rh 4d": 0.38, "Ir 5d": 0.36}}, "structure": {"cell": {"a": 3.7, "b": 3.881, "c": 3.876}, "sites": [["Nb", "1a", 0, 0, 0], ["Ni", "1g", 0, 0.5, 0.5], ["Rh", "1f", 0.5, 0.5, 0], ["Ir", "1d", 0.5, 0, 0.5]], "relaxed_in": "r²SCAN", "starting_structure": "a calculated one from the Alexandria database"}, "ground_state": {"method": "r²SCAN", "program": "our DFT code", "energy_above_hull_meV_per_atom": 27, "magnetic_order": "ferromagnetic"}, "notes_on_the_results": {"notes": ["Within 1.5 eV of the Fermi level the density of states, per eV and atom and averaged over about 0.1 eV, is highest (1.77) at −1.40 eV. Within 1.5 eV of the Fermi level it is lowest (0.37) at +0.50 eV."]}, "run_times": {"this_property": ["Our DFT code, r²SCAN single point with density of states (4 atoms, 810 k-points, 5,202-point k-mesh for the density of states, spin-polarised): 39 s on 16 vCPUs (AMD EPYC)."]}}